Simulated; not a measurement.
{"formula": "C14H14CdCl2N2O", "space_group": "P-1", "property": "orbital make-up of the electronic states", "method": {"name": "r²SCAN+rVV10, with Löwdin's projections of the states", "program": "our DFT code", "known_error": "In our tests on 61 crystals, our DFT code and VASP agreed within 0.05 eV on a centre and 1 point on a share nine times in ten, but another choice of orbitals often changes a share by 10 to 60% of itself, and typically moves a centre by 0.1 eV, or by 0.3 for an early metal's d and 0.7 for a metal's p."}, "notes": ["Our DFT code projects the states on free atoms' orbitals, made orthogonal by Löwdin's method, and our own script averages over energy, so counts and shares are approximate.", "A shell's centre is the mean energy of the middle 80% of its filled states, over all its element's atoms, and its marks are the means around their 10% and 90% points. Its count includes its share of the bonds, so a formally empty shell has one too.", "What a shell has below the lowest energy that is counted, as in the 2s bands of N, O and F, is left out, so its count can be short.", "In our tests against measurement (in arXiv:1505.05245 and arXiv:2007.11150), r²SCAN put the d states of Zn and Cd 1.6 to 3.2 eV too high.", "Energies are from the valence-band top, and states are counted down to −12 eV, or −17 for Cd 4d. A shell may have gaps between its marks, so its centre is a mean and needn't be a level. Weight in a distant band can pull a mark far out, and the centre too.", "The shares of the highest filled and the lowest empty state are means over any states that are degenerate with them. Those within 0.3 eV can differ, since a flatter band nearby can outweigh that state.", "The rest of the states lies in shells that aren't named, such as most elements' outer s, or in no orbital, as between the atoms. Most metals' empty p shells aren't projected on, so their neighbours' counts and shares take in part of that weight.", "The remaining notes are on the crystal's structure and ground state.", "In a crystal of molecules, the gap in r²SCAN+rVV10 was typically 35 to 45% narrower than by G₀W₀ in our tests."], "values": {"filled_shells": {"N 2p": {"electrons_per_atom": 3.6, "centre_eV": -4.72, "lower_mark_eV": -9.6, "upper_mark_eV": -1.6}, "H 1s": {"electrons_per_atom": 0.7, "centre_eV": -5.61, "lower_mark_eV": -9.9, "upper_mark_eV": -3.0}, "Cd 4d": {"electrons_per_atom": 10.0, "centre_eV": -7.26, "lower_mark_eV": -7.7, "upper_mark_eV": -6.1}, "C 2p": {"electrons_per_atom": 2.8, "centre_eV": -5.04, "lower_mark_eV": -9.4, "upper_mark_eV": -1.3}, "O 2p": {"electrons_per_atom": 4.1, "centre_eV": -4.9, "lower_mark_eV": -8.2, "upper_mark_eV": -1.4}, "Cl 3p": {"electrons_per_atom": 5.7, "centre_eV": -1.54, "lower_mark_eV": -3.1, "upper_mark_eV": -1.0}}, "shares_within_0.3_eV_of_the_valence_band_top_percent": {"C 2p": 85, "N 2p": 7, "H 1s": 3, "O 2p": 3, "Cl 3p": 1, "the rest": 1}, "shares_within_0.3_eV_of_the_conduction_band_bottom_percent": {"C 2p": 68, "N 2p": 26, "Cl 3p": 1, "H 1s": 1, "the rest": 3}, "shares_of_the_highest_filled_state_percent": {"C 2p": 85, "N 2p": 7, "H 1s": 3, "O 2p": 2, "Cl 3p": 1, "the rest": 1}, "shares_of_the_lowest_empty_state_percent": {"C 2p": 70, "N 2p": 23, "Cl 3p": 1, "H 1s": 1, "the rest": 4}}, "structure": {"cell": {"a": 7.677, "b": 9.196, "c": 10.518, "alpha": 94.27, "beta": 92.35, "gamma": 96.35}, "sites": [["N", "2i", 0.2312, 0.394, 0.1818], ["N", "2i", 0.2524, 0.5509, 0.972], ["H", "2i", 0.0471, 0.2314, 0.4852], ["H", "2i", 0.0859, 0.4097, 0.5654], ["H", "2i", 0.1512, 0.9767, 0.8071], ["H", "2i", 0.1521, 0.8109, 0.9809], ["H", "2i", 0.2373, 0.8694, 0.4709], ["H", "2i", 0.1522, 0.0027, 0.5769], ["H", "2i", 0.2456, 0.1147, 0.3692], ["H", "2i", 0.2645, 0.3035, 0.543], ["H", "2i", 0.3367, 0.3655, 0.8759], ["H", "2i", 0.3434, -0.0027, 0.1712], ["H", "2i", 0.3649, 0.1393, 0.9741], ["H", "2i", 0.3511, 0.6532, 0.5566], ["H", "2i", 0.3564, 0.4876, 0.7287], ["H", "2i", 0.3793, 0.9993, 0.5692], ["Cd", "2i", 0.207, 0.6341, 0.1804], ["C", "2i", 0.1401, 0.33, 0.5017], ["C", "2i", 0.1976, 0.8701, 0.7906], ["C", "2i", 0.1989, 0.7772, 0.8883], ["C", "2i", 0.2177, 0.3198, 0.2851], ["C", "2i", 0.2525, 0.8275, 0.6698], ["C", "2i", 0.2539, 0.9292, 0.565], ["C", "2i", 0.2563, 0.1743, 0.2846], ["C", "2i", 0.2558, 0.6384, 0.8682], ["C", "2i", 0.2827, 0.3304, 0.0725], ["C", "2i", 0.2934, 0.4184, 0.9631], ["C", "2i", 0.3103, 0.109, 0.1724], ["C", "2i", 0.3236, 0.1868, 0.0638], ["C", "2i", 0.3086, 0.6881, 0.6502], ["C", "2i", 0.3111, 0.5944, 0.7473], ["O", "2i", 0.1661, 0.3994, 0.3848], ["Cl", "2i", 0.0235, 0.2177, 0.7746], ["Cl", "2i", 0.4803, 0.7647, 0.2781]], "relaxed_in": "r²SCAN+rVV10", "starting_structure": "a measured one from the Crystallography Open Database"}, "ground_state": {"method": "r²SCAN+rVV10", "program": "our DFT code", "energy_above_hull_meV_per_atom": 198, "magnetic_order": "none"}, "notes_on_the_results": {"notes": ["The remaining notes are on the crystal's structure and ground state.", "Its volume ends 7% smaller than in the measured structure from which it began. The calculation leaves out thermal and zero-point expansion."]}, "run_times": {"this_property": ["Our DFT code, r²SCAN+rVV10 single point with density of states (68 atoms, 36 k-points, 288-point k-mesh for the density of states): 2.5 min on 16 vCPUs (AMD EPYC)."]}}